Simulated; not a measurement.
{"formula": "NiPd5", "space_group": "P4/mmm", "property": "magnetocrystalline anisotropy and orbital moments", "method": {"name": "r²SCAN with spin–orbit coupling, in the projected form, by second variation, summed by tetrahedra", "program": "dft", "known_error": "On 20 ferromagnetic metals in our tests, given their measured structures and orders, it had the measured easy direction for 16 and the anisotropy constant within a factor of two for 10, but another order can reverse its sign. r²SCAN has no unique form for spins that can tilt. On 60 random magnets with small cells, in the DFT code but with smearing, older PAW data and coarser k-meshes, the spin–orbit part in its multicollinear form, which we trust less, differed from the projected form's by a median of 21%, and had the other sign for 6. In the projected form, second variation came within 10% of self-consistent runs for 56 of the 58 of those that had both."}, "notes": ["The anisotropy is for 0 K, and includes the dipolar energy. We haven't tested the orbital moments against measurements.", "An element's sites are numbered as they come in the structure.", "The remaining notes are on the crystal's structure and ground state.", "r²SCAN can give a metal moments that are too large, or that the real one lacks, and can choose the wrong order."], "values": {"anisotropy_constant_MJ_per_m3": -0.7, "anisotropy_energy_meV_per_magnetic_atom": -0.37, "easy_plane_at_right_angles_to": "c", "direction_is_clear_of_the_k_point_error": true, "field_that_turns_it_out_of_the_plane_T": 4.7, "spin_magnetisation_T": 0.37, "orbital_moments_μB": {"spins along c": {"Ni": 0.074, "Pd1": 0.041, "Pd2": 0.044, "Pd3": 0.037}, "spins along a": {"Ni": 0.073, "Pd1": 0.05, "Pd2": 0.039, "Pd3": 0.04}}}, "structure": {"cell": {"a": 2.748, "c": 11.352}, "sites": [["Ni", "1a", 0, 0, 0], ["Pd", "1d", 0.5, 0.5, 0.5], ["Pd", "2g", 0, 0, 0.3253], ["Pd", "2h", 0.5, 0.5, 0.1484]], "relaxed_in": "r²SCAN", "starting_structure": "a calculated one from the Alexandria database"}, "ground_state": {"method": "r²SCAN", "program": "dft", "energy_above_hull_meV_per_atom": 2, "magnetic_order": "ferromagnetic"}, "notes_on_the_results": {"notes": ["Spin–orbit coupling is added to the collinear state by second variation. In r²SCAN the spin moments within atomic spheres are Ni 1.13, Pd1 0.35, Pd2 0.32, Pd3 0.38 μB. The magnetic atoms are taken to be those of Ni.", "The spins lie in the plane at right angles to c. Along c they cost 0.374 meV per magnetic atom more, so K = −0.70 MJ/m³, to within about 0.08 from the k-points and how they are summed.", "In meV per magnetic atom, the energy along a less that along c is made of −0.276 from spin–orbit coupling in second variation with smearing, −0.090 from removing the smearing and −0.009 from the dipolar fields between the atoms (without a sample's shape). Half the change in each element's spin–orbit energy is Ni +0.129, Pd −0.350. That splits what two elements cause together equally between them, and would add up to the first part if second order were exact.", "Orbital moments are means over a site's atoms, projected on orthogonalised (Löwdin) atomic orbitals, in second variation, and positive where parallel to the atom's spin.", "As a magnet it has no easy axis, and so no magnetic hardness.", "The dipolar part is summed over the spin density of the run without spin–orbit coupling. It leaves out each atom's field on itself, taking an atom to be all the points that lie nearest to it.", "In its projected form, r²SCAN sees the spin density only along the direction that is being tested, so a tilt of the spins away from that direction has no exchange field.", "The finest k-mesh has 17,496 points. The directions' energies are summed on it by tetrahedra, which have no smearing but converge more slowly with the k-mesh. The density, the spin and orbital moments and the elements' shares have a Gaussian smearing of 0.1 eV. The PAW data and the cutoff, of 528 eV, are the defaults of the DFT code."]}, "run_times": {"this_property": ["r²SCAN single point (6 atoms, 648 k-points, spin-polarised): 29 s on 4 vCPUs (Intel Xeon).", "NumPy and SciPy, dipolar sum over the spin density: 3 s on 4 vCPUs (Intel Xeon).", "r²SCAN single point with force-theorem magnetic anisotropy, continued from the converged state, 2 runs (6 atoms, 648 k-points, spin-polarised): 3.9 min (5,184-point k-mesh for the non-self-consistent bands) and 9.6 min (17,496-point k-mesh for the non-self-consistent bands) on 4 vCPUs (Intel Xeon).", "Together these used 56 vCPU-minutes."]}}